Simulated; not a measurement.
{"series": "The ions of MCp2(SiH3), in the gas", "what_changes": "the central atom, M", "about": "These values are gathered from the members' own records, and the series may have further members that aren't given here. A pair of members is compared in the methods that have both. The methods disagree on it if two put it in opposite orders, each by more than any stated margin, and it's otherwise too close to tell if one is within that margin. Signs are counted likewise. A percentage is null where the mean size is within the margin. Agreement between methods doesn't show that they're right.", "quantities": [{"quantity": "the vertical ionisation energy, in eV", "methods_and_checks": ["Single points in PySCF, in a triple-zeta basis with diffuse functions (quadruple zeta for CCSD(T)), on ωB97X-D3(BJ) structures, with a shared spin–orbit shift and, unless the value is vertical, zero-point energy. A member may never have been made. The check that follows covers only the members that are marked as within it. On 24 measured vertical ionisation energies of transition metals' compounds (d⁰ and d¹⁰ halides and oxides, metallocenes and two carbonyls), ωB97M-V is off by a mean of 0.22 eV (2.3%), which passes the limit of 5% that was set beforehand, as do its trends."], "members": [{"member": "ScCp2(SiH3)", "ωB97M-V": 7.7, "PBE0-D3(BJ)": 7.48, "r²SCAN-D4": 7.43, "B2GP-PLYP-D3(BJ)": 7.55}, {"member": "YCp2(SiH3)", "ωB97M-V": 7.71, "PBE0-D3(BJ)": 7.5, "r²SCAN-D4": 7.44, "B2GP-PLYP-D3(BJ)": 7.55}, {"member": "LaCp2(SiH3)", "ωB97M-V": 7.38, "PBE0-D3(BJ)": 7.2, "r²SCAN-D4": 7.14, "B2GP-PLYP-D3(BJ)": 7.23}], "agreement": {"margin": 0.05, "all methods": {"on_each_member's_sign": {"agree": 3, "disagree": 0}, "on_each_pair's_order": {"agree": 2, "disagree": 0, "too_close_to_tell": 1}}, "PBE0-D3(BJ) against ωB97M-V": {"on_each_member's_sign": {"agree": 3, "disagree": 0}, "on_each_pair's_order": {"agree": 2, "disagree": 0, "too_close_to_tell": 1}, "mean_difference": -0.203, "mean_absolute_difference_as_percent_of_the_mean_size": 2.7, "mean_absolute_difference_in_changes_between_members_as_percent_of_their_mean_size": 12.1}, "r²SCAN-D4 against ωB97M-V": {"on_each_member's_sign": {"agree": 3, "disagree": 0}, "on_each_pair's_order": {"agree": 2, "disagree": 0, "too_close_to_tell": 1}, "mean_difference": -0.26, "mean_absolute_difference_as_percent_of_the_mean_size": 3.4, "mean_absolute_difference_in_changes_between_members_as_percent_of_their_mean_size": 9.1}, "B2GP-PLYP-D3(BJ) against ωB97M-V": {"on_each_member's_sign": {"agree": 3, "disagree": 0}, "on_each_pair's_order": {"agree": 2, "disagree": 0, "too_close_to_tell": 1}, "mean_difference": -0.153, "mean_absolute_difference_as_percent_of_the_mean_size": 2.0, "mean_absolute_difference_in_changes_between_members_as_percent_of_their_mean_size": 3.0}}}, {"quantity": "the adiabatic ionisation energy, in eV", "methods_and_checks": ["Single points in PySCF, in a triple-zeta basis with diffuse functions (quadruple zeta for CCSD(T)), on ωB97X-D3(BJ) structures, with a shared spin–orbit shift and, unless the value is vertical, zero-point energy. A member may never have been made. Each ion has the lowest form that any start reached. Other isomers weren't searched for, and may lie lower. The check that follows covers only the members that are marked as within it. On 23 measured adiabatic ionisation energies of transition metals' compounds (small oxides, carbonyls, Cp compounds and three monofluorides), ωB97M-V is off by a mean of 0.22 eV (2.9%), which passes the limit of 5% that was set beforehand, as do its trends."], "members": [{"member": "ScCp2(SiH3)", "note": "ScCp2(SiH3)⁺ has 1 new Sc–H contact at a bonding distance (2.28 Å). So this value isn't comparable with an intact ion's.", "ωB97M-V": 7.05, "PBE0-D3(BJ)": 6.89, "r²SCAN-D4": 6.84, "B2GP-PLYP-D3(BJ)": 6.92}, {"member": "YCp2(SiH3)", "note": "YCp2(SiH3)⁺ has 1 new Y–H contact at a bonding distance (2.42 Å). So this value isn't comparable with an intact ion's.", "ωB97M-V": 7.02, "PBE0-D3(BJ)": 6.86, "r²SCAN-D4": 6.8, "B2GP-PLYP-D3(BJ)": 6.89}, {"member": "LaCp2(SiH3)", "note": "LaCp2(SiH3)⁺ has 1 new La–H contact at a bonding distance (2.63 Å). So this value isn't comparable with an intact ion's.", "ωB97M-V": 6.77, "PBE0-D3(BJ)": 6.64, "r²SCAN-D4": 6.6, "B2GP-PLYP-D3(BJ)": 6.66}], "agreement": {"margin": 0.05, "all methods": {"on_each_member's_sign": {"agree": 3, "disagree": 0}, "on_each_pair's_order": {"agree": 2, "disagree": 0, "too_close_to_tell": 1}}, "PBE0-D3(BJ) against ωB97M-V": {"on_each_member's_sign": {"agree": 3, "disagree": 0}, "on_each_pair's_order": {"agree": 2, "disagree": 0, "too_close_to_tell": 1}, "mean_difference": -0.15, "mean_absolute_difference_as_percent_of_the_mean_size": 2.2, "mean_absolute_difference_in_changes_between_members_as_percent_of_their_mean_size": 10.7}, "r²SCAN-D4 against ωB97M-V": {"on_each_member's_sign": {"agree": 3, "disagree": 0}, "on_each_pair's_order": {"agree": 2, "disagree": 0, "too_close_to_tell": 1}, "mean_difference": -0.2, "mean_absolute_difference_as_percent_of_the_mean_size": 2.9, "mean_absolute_difference_in_changes_between_members_as_percent_of_their_mean_size": 17.9}, "B2GP-PLYP-D3(BJ) against ωB97M-V": {"on_each_member's_sign": {"agree": 3, "disagree": 0}, "on_each_pair's_order": {"agree": 2, "disagree": 0, "too_close_to_tell": 1}, "mean_difference": -0.123, "mean_absolute_difference_as_percent_of_the_mean_size": 1.8, "mean_absolute_difference_in_changes_between_members_as_percent_of_their_mean_size": 7.1}}}, {"quantity": "the adiabatic electron affinity, in eV", "methods_and_checks": ["Single points in PySCF, in a triple-zeta basis with diffuse functions (quadruple zeta for CCSD(T)), on ωB97X-D3(BJ) structures, with a shared spin–orbit shift and, unless the value is vertical, zero-point energy. A member may never have been made. Each ion has the lowest form that any start reached. Other isomers weren't searched for, and may lie lower. The check that follows covers only the members that are marked as within it. On 36 measured adiabatic electron affinities of transition metals' compounds (mostly oxides and carbonyls, with only two halides), ωB97M-V is off by a mean of 0.20 eV (9.8%), which passes the limit of 12% that was set beforehand, as do its trends."], "members": [{"member": "ScCp2(SiH3)", "ωB97M-V": 0.77, "PBE0-D3(BJ)": 0.76, "r²SCAN-D4": 0.85, "B2GP-PLYP-D3(BJ)": 0.61}, {"member": "YCp2(SiH3)", "ωB97M-V": 0.51, "PBE0-D3(BJ)": 0.65, "r²SCAN-D4": 0.76, "B2GP-PLYP-D3(BJ)": 0.58}, {"member": "LaCp2(SiH3)", "ωB97M-V": 0.68, "PBE0-D3(BJ)": 0.79, "r²SCAN-D4": 0.86, "B2GP-PLYP-D3(BJ)": 0.75}], "agreement": {"margin": 0.05, "all methods": {"on_each_member's_sign": {"agree": 3, "disagree": 0}, "on_each_pair's_order": {"agree": 1, "disagree": 1, "too_close_to_tell": 1}}, "PBE0-D3(BJ) against ωB97M-V": {"on_each_member's_sign": {"agree": 3, "disagree": 0}, "on_each_pair's_order": {"agree": 2, "disagree": 0, "too_close_to_tell": 1}, "mean_difference": 0.08, "mean_absolute_difference_as_percent_of_the_mean_size": 13.3, "mean_absolute_difference_in_changes_between_members_as_percent_of_their_mean_size": 57.7}, "r²SCAN-D4 against ωB97M-V": {"on_each_member's_sign": {"agree": 3, "disagree": 0}, "on_each_pair's_order": {"agree": 2, "disagree": 0, "too_close_to_tell": 1}, "mean_difference": 0.17, "mean_absolute_difference_as_percent_of_the_mean_size": 26.0, "mean_absolute_difference_in_changes_between_members_as_percent_of_their_mean_size": 65.4}, "B2GP-PLYP-D3(BJ) against ωB97M-V": {"on_each_member's_sign": {"agree": 3, "disagree": 0}, "on_each_pair's_order": {"agree": 1, "disagree": 1, "too_close_to_tell": 1}, "mean_difference": -0.00667, "mean_absolute_difference_as_percent_of_the_mean_size": 15.3, "mean_absolute_difference_in_changes_between_members_as_percent_of_their_mean_size": 88.5}}}, {"quantity": "the peak of the total cross section for ionisation by electrons, in Å²", "methods_and_checks": ["The binary-encounter-Bethe (BEB) model, on PySCF's Hartree–Fock orbitals with its threshold moved to DFT's ionisation energy, or on G₀W₀'s levels from ωB97X-D3(BJ). Both have core potentials beyond Ne. On 1 measured peak cross section of a transition metal's compound, BEB on Hartree–Fock's levels is off by 0.30 Å² (2.0%), but that is too few to judge."], "members": [{"member": "ScCp2(SiH3)", "BEB on Hartree–Fock's levels": 29.3, "BEB on G₀W₀'s levels": 33.0}, {"member": "YCp2(SiH3)", "BEB on Hartree–Fock's levels": 30.3, "BEB on G₀W₀'s levels": 34.0}, {"member": "LaCp2(SiH3)", "BEB on Hartree–Fock's levels": 32.1, "BEB on G₀W₀'s levels": 36.1}], "agreement": {"BEB on G₀W₀'s levels against BEB on Hartree–Fock's levels": {"on_each_member's_sign": {"agree": 3, "disagree": 0}, "on_each_pair's_order": {"agree": 3, "disagree": 0}, "mean_difference": 3.8, "mean_absolute_difference_as_percent_of_the_mean_size": 12.4, "mean_absolute_difference_in_changes_between_members_as_percent_of_their_mean_size": 10.7}}}, {"quantity": "the mean static electronic polarisability, in Å³", "methods_and_checks": ["ωB97M-V without its VV10 term, in PySCF, with all electrons in x2c-TZVPPall and diffuse functions. The polarisability is the electronic part alone, from the dipole in small static fields. The check that follows covers only the members that are marked as within it. On 16 measured polarisabilities (of hydrides, halides, three metallocenes and OsO4), ωB97M-V is off by a mean of 0.31 Å³ (3.6%), which passes the limit of 6% that was set beforehand, as do its trends."], "members": [{"member": "ScCp2(SiH3)", "ωB97M-V": 25.1}, {"member": "YCp2(SiH3)", "ωB97M-V": 26.0}, {"member": "LaCp2(SiH3)", "ωB97M-V": 27.8}]}]}